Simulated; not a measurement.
{"formula": "Ba3CuSb2O9", "space_group": "Cmc2_1", "property": "relaxed structure and formation energy", "method": {"name": "r²SCAN", "program": "dft", "known_error": "On oxides and halides in our tests, it missed measured formation enthalpies by 0.07 eV per atom and volumes by 1% on average. Its competing phases and elements may have used any of our builds. Put on one zero, their energies agreed within 0.13 meV per atom in nine of ten, but about one magnetic run in fifty ended in another state."}, "notes": ["A learned potential took the relaxation's first steps, and DFT finished it. No distortion of lower symmetry was looked for, except any that an order of spins or orbitals brings, so the crystal may be unstable against one.", "The values with spin–orbit coupling rest on a further run, with no atom moved and the spins started along c. All the others leave it out.", "The hull is built from a list of measured and predicted phases of these elements, in the same method. Most of those were relaxed by a learned potential and then loosely by DFT, which in a few left the potential's cell as it was.", "In our tests the cohesive energies of 22 transition metals missed by 0.4 eV per atom on average, and a compound carries its elements' errors in proportion.", "A label such as Ba1 counts that element's sites, in the structure's order.", "The formation energy is relative to bcc Ba, fcc Cu, rhombohedral Sb and O₂ molecules.", "Its gap is called direct or indirect in the zone of the magnetic cell, which is twice as large as the crystal's primitive cell and folds its bands.", "r²SCAN can choose the wrong magnetic order, or give one to a crystal that really has none."], "caution": "Some of these results are doubtful; see the notes after them.", "values": {"formation_energy_eV_per_atom": -2.178, "energy_above_hull_meV_per_atom": 0, "cohesive_energy_eV_per_atom": 4.89, "band_gap_eV": 0.77, "gap_is_direct": true, "least_direct_gap_eV": 0.77, "density_g_per_cm3": 6.79, "volume_Å3_per_atom": 14.06, "magnetic_order": "antiferromagnetic", "kind_of_order_is_decided_in_this_method": true, "net_moment_μB_per_formula_unit": 0.0, "formation_energy_with_spin_orbit_eV_per_atom": -2.172, "band_gap_with_spin_orbit_eV": 0.77, "dimensions_of_bonding": 3, "is_polar": true, "nearest_neighbours_Å": {"Sb–O": 1.93, "Cu–O": 1.98, "Ba–O": 2.67}, "neighbours": {"Ba1": "12 O at 2.71 to 3.08 Å [BaO₁₂ anticuboctahedron]", "Ba2": "12 O at 2.67 to 3.05 Å [BaO₁₂ cuboctahedron]", "Ba3": "12 O at 2.74 to 3.35 Å [BaO₁₂ cuboctahedron]", "Cu": "6 O (5 at 1.98 to 2.15 and 1 at 2.57 Å) [CuO₆ octahedron, uneven bonds, angles 73 to 96°]", "Sb1 and Sb2": "6 O at 1.93 to 2.09 Å [SbO₆ octahedron, angles 84 to 94°]", "O1, O4 and O6": "1 Sb at 1.93 to 1.97 Å, 1 Cu at 1.98 to 2.15 Å (Sb–O–Cu 86 to 175°) and 4 Ba at 2.71 to 3.08 Å", "O2": "2 Sb at 2.06 and 2.09 Å (169° apart) and 4 Ba (1 at 2.88, 2 at 2.89 and 1 at 3.35 Å)", "O3": "1 Sb at 1.94 Å, 1 Cu at 2.57 Å and 4 Ba (1 at 2.67, 1 at 2.74 and 2 at 2.91 Å)", "O5": "2 Sb at 2.02 and 2.07 Å (173° apart) and 4 Ba at 2.83 to 3.18 Å"}, "shortest_distances_of_other_pairs_Å": {"Cu–Sb": 2.73, "Ba–Cu": 3.39, "Ba–Sb": 3.51, "Ba–Ba": 3.83}, "lowest_mixture_of_other_formulas": [{"formula": "Ba4Sb2O9", "space_group": "P6_3/m", "share_of_atoms": 0.667, "formation_energy_eV_per_atom": -2.485, "structure_is_by_analogy": true}, {"formula": "BaSb2O6", "space_group": "P-31m", "share_of_atoms": 0.2, "formation_energy_eV_per_atom": -2.075, "structure_is_from": "the Materials Project"}, {"formula": "CuO", "space_group": "C2/c", "share_of_atoms": 0.133, "formation_energy_eV_per_atom": -0.771, "structure_is_from": "the Materials Project"}], "energy_above_that_mixture_meV_per_atom": -3}, "structure": {"cell": {"a": 5.776, "b": 10.133, "c": 14.414}, "sites": [["Ba", "4a", 0, 0.0069, 0], ["Ba", "4a", 0, 0.321, 0.332], ["Ba", "4a", 0, 0.3397, 0.6371], ["Cu", "4a", 0, 0.3271, 0.0968], ["Sb", "4a", 0, 0.014, 0.7443], ["Sb", "4a", 0, 0.3494, 0.9078], ["O", "4a", 0, 0.1379, 0.1638], ["O", "4a", 0, 0.1698, 0.8365], ["O", "4a", 0, 0.4858, 0.4768], ["O", "8b", 0.2276, 0.2743, 0.9953], ["O", "8b", 0.2464, 0.0803, 0.3248], ["O", "8b", 0.2467, 0.0996, 0.6737]], "relaxed_in": "r²SCAN", "before_relaxation": {"source": "a calculated one from the Materials Project", "space_group": "P6_3mc", "cell": {"a": 5.887, "c": 14.576}, "sites": [["Ba", "2a", 0, 0, 0], ["Ba", "2b", "1/3", "2/3", 0.1373], ["Ba", "2b", "1/3", "2/3", 0.8324], ["Cu", "2b", "1/3", "2/3", 0.5958], ["Sb", "2a", 0, 0, 0.243], ["Sb", "2b", "1/3", "2/3", 0.4078], ["O", "6c", 0.1616, 0.8384, 0.6671], ["O", "6c", 0.1656, 0.8344, 0.3284], ["O", "6c", 0.4896, 0.5104, 0.4896]]}}, "notes_on_the_results": {"notes": ["The crystal's relaxation began in space group P6_3mc with 30 atoms in the primitive cell, and didn't keep that symmetry.", "Through its 12 O, Ba1 shares faces with 6 Ba, 3 Cu and 5 Sb, and corners with 12 Ba. Through its 12 O, Ba2 shares faces with 7 Ba, 1 Cu and 6 Sb, and corners with 9 Ba and 3 Cu. Through its 12 O, Ba3 shares faces with 7 Ba, 3 Cu and 4 Sb, and corners with 9 Ba and 3 Sb. Through its 6 O, Cu shares faces with 7 Ba and 1 Sb, and corners with 3 Ba and 3 Sb. Through its 6 O, Sb1 shares faces with 8 Ba, and corners with 3 Cu and 3 Sb (Sb–O–Sb 169 to 173°). Through its 6 O, Sb2 shares faces with 7 Ba and 1 Cu, and corners with 3 Ba and 3 Sb (Sb–O–Sb 169 to 173°).", "Another structure of this formula, one from the Materials Project in space group P6_3mc, lies 12 meV per atom above the crystal.", "The starting structure's symmetry leaves electrons in a partly filled degenerate level, so strains that split it were tried too, and led to this state.", "Without a U, the gap in r²SCAN of a compound with moments on an open d shell can be several times too narrow."]}, "run_times": {"relaxation_and_ground_state": ["r²SCAN single point, 3 runs (30 atoms): from 22 s (108 k-points, light settings) to 35 s (32 k-points, spin-polarised) on 4 vCPUs (AMD EPYC), summing to 87 s.", "r²SCAN single point, 23 runs (spin-polarised): from 17 s (30 atoms, 108 k-points, light settings) to 3.2 min (60 atoms, 200 k-points) on 16 vCPUs (AMD EPYC), summing to 19 min.", "r²SCAN relaxation, 3 runs (spin-polarised): from 41 s (30 atoms, 147 k-points, 5 steps) to 2.9 min (60 atoms, 48 k-points, 12 steps) on 16 vCPUs (AMD EPYC), summing to 5.8 min.", "r²SCAN single point with band energies, 3 runs (60 atoms, spin-polarised): from 59 s (16 k-points, bands at 11 k-points) to 5.6 min (48 k-points, bands at 86 k-points) on 16 vCPUs (AMD EPYC), summing to 8.5 min.", "r²SCAN+SOC single point with band energies (60 atoms, 16 k-points, bands at 11 k-points): 2.9 min on 16 vCPUs (AMD EPYC).", "Together these used 9.6 vCPU-hours."]}}